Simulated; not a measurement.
{"formula": "Fe(SO4)2", "space_group": "C2/m", "property": "magnetic ordering temperature, exchange couplings and magnons", "method": {"name": "r²SCAN+U+rVV10 (U = 2.5 eV on Fe) fit to collinear orders' energies, with a classical Monte Carlo", "program": "The DFT code and UppASD 6.0.2", "known_error": "On oxides and fluorides with a U it was mostly too low, and came within a quarter of the measured ordering temperature for 7 of 9 in our first test but only 1 of 11 in a second, where it gave 0.1 to 2 times the measured one, and it was far too high for a ferromagnetic iodide."}, "notes": ["The couplings are from the energies of collinear orders, with the relaxed crystal held. 10 runs were made, in cells of up to 22 atoms. The k-meshes have 72 to 100 points.", "They are fitted to E = −Σ J e·e over pairs of unit vectors, so a positive J favours parallel spins. There are 5 couplings, out to 8.1 Å, which take in those of longer bonds. The fit has no separate term for one bond within that reach, at 7.64 Å, so its coupling is either missing or taken in by others. They have as many terms as there are energies, so nothing tests the fit.", "The magnons are from linear spin-wave theory without anisotropy.", "The Curie–Weiss temperature is much rougher than an ordering temperature, and can have the wrong sign where couplings compete.", "A coupling's neighbours are the number of such pairs that an atom of its first site has, on average.", "With the same couplings, quantum spins S would have mean-field and Curie–Weiss temperatures (S + 1)/S times as large as these classical ones.", "With a U the couplings and magnons may still be too strong. Classical spins order too low, which can hide that in the temperature.", "The remaining notes are on the crystal's structure and ground state.", "In our tests on oxides, the gap in r²SCAN with a U missed measured ones by 0.5 eV on average, and was about as often too wide as too narrow.", "r²SCAN+U+rVV10 can choose the wrong magnetic order, or give one to a crystal that really has none."], "caution": "The crystal's structure or ground state is in some doubt; see the notes after the results.", "structure": {"cell": {"a": 9.191, "b": 6.62, "c": 4.612, "beta": 96.75}, "sites": [["Fe", "2a", 0, 0, 0], ["S", "4i", 0.2014, 0, 0.6581], ["O", "4i", 0.1661, 0, 0.3399], ["O", "4i", 0.3541, 0, 0.7504], ["O", "8j", 0.118, 0.1727, 0.7894]], "relaxed_in": "r²SCAN+U+rVV10 (U = 2.5 eV on Fe)", "starting_structure": "a calculated one from the Alexandria database"}, "values": {"neel_temperature_K": 18, "mean_field_temperature_K": 51, "curie_weiss_temperature_K": -50, "model_keeps_the_order": true, "magnon_bandwidth_meV": 6.6, "fastest_magnon_speed_km_per_s": 4.4, "slowest_magnon_speed_km_per_s": 0.89, "mean_spins_with_what_they_induce_μB": {"Fe": 4.0}, "chief_couplings": [{"pair": "Fe–Fe", "distance_Å": 4.61, "neighbours": 2, "spins": "opposed", "J_meV": -6.09}, {"pair": "Fe–Fe", "distance_Å": 5.66, "neighbours": 4, "spins": "opposed", "J_meV": -0.22}, {"pair": "Fe–Fe", "distance_Å": 6.62, "neighbours": 2, "spins": "parallel", "J_meV": 0.0}, {"pair": "Fe–Fe", "distance_Å": 6.95, "neighbours": 4, "spins": "parallel", "J_meV": 0.03}, {"pair": "Fe–Fe", "distance_Å": 8.07, "neighbours": 4, "spins": "opposed", "J_meV": 0.0}]}, "ground_state": {"method": "r²SCAN+U+rVV10", "program": "dft", "energy_above_hull_meV_per_atom": 153, "magnetic_order": "antiferromagnetic"}, "notes_on_the_results": {"notes": ["All of one atom's couplings add up to: Fe +13.2 meV. In such a sum each counts as positive where it favours this order. In the model, parallel spins lie 13 meV per spin above this order, with the structure held.", "In the model this order is stable against every small turn, so no spiral, canting or other order lies lower.", "The remaining notes are on the crystal's structure and ground state.", "The crystal's relaxation moved far from the starting structure."]}, "run_times": {"this_property": ["r²SCAN+U+rVV10 single point, 10 runs (22 atoms, spin-polarised): from 5 s to 20 s (both of those: 100 k-points) on 16 vCPUs, summing to 1.8 min.", "UppASD, classical Heisenberg Monte Carlo temperature scan with the model's ground state and spin waves (2 spins and 16 couplings per cell, supercells of some thousands of spins): 26 s on 16 vCPUs (Intel Xeon).", "Together these used 36 vCPU-minutes."]}}